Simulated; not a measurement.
{"formula": "Fe6Al2B", "space_group": "Fm-3m", "property": "plasma frequency and Fermi velocity", "method": {"name": "r²SCAN", "program": "The DFT code and BoltzTraP2 26.3.1", "known_error": "In our tests on 28 metals, its plasma frequencies missed the measured ones by 13% in the median and were mostly too high, most of all in the magnets Fe and FeSn, at 1.7 and 2.6 times the measured."}, "notes": ["BoltzTraP2 interpolated the bands from 455 irreducible k-points. The sums over the Fermi surface are at 300 K, without spin–orbit coupling. The plasma frequency is Drude's, unscreened. All electrons are taken to have one mean free path λ, which isn't calculated. Correlations that make electrons heavier are left out.", "These are the figures of the magnetic order that is given, and can change much with that order.", "The remaining notes are on the crystal's structure and ground state.", "r²SCAN puts the magnetic metals Cr, Fe and Co too low in energy beside many of their compounds, so one that has been made can seem unstable, most of all where that element is among its competing phases.", "r²SCAN can give a metal moments that are too large, or that the real one lacks, and can choose the wrong order."], "structure": {"cell": {"a": 7.506}, "sites": [["Fe", "24e", 0.2645, 0, 0], ["Al", "8c", 0.25, 0.25, 0.25], ["B", "4a", 0, 0, 0]], "relaxed_in": "r²SCAN", "starting_structure": "a calculated one from the Alexandria database"}, "values": {"plasma_frequency_eV": 4.81, "rms_fermi_velocity_1e5_m_per_s": 3.59, "resistivity_times_mean_free_path_1e-16_ohm_m2": 9.9, "spin_polarisation_of_current_percent": 48}, "ground_state": {"method": "r²SCAN", "program": "dft", "energy_above_hull_meV_per_atom": 151, "magnetic_order": "ferromagnetic"}, "notes_on_the_results": {"notes": ["The mean plasma frequency is 4.13 eV for the majority spin and 2.46 eV for the minority spin, which add in squares. In these sums the two spins have 0.15 and 0.65 states per eV and atom, with root-mean-square velocities of 7.05 and 2.04 × 10⁵ m/s. With one relaxation time, the current's spin polarisation is 48%, in favour of the majority spin."]}, "run_times": {"this_property": ["r²SCAN single point with band energies (9 atoms, 1,024 k-points, bands at 35 k-points, spin-polarised): 18 s on 4 vCPUs (AMD EPYC).", "r²SCAN single point with band energies, 6 runs (9 atoms, 1,024 k-points, spin-polarised): from 9 s (bands at 73 k-points) to 27 s (bands at 320 k-points) on 16 vCPUs (AMD EPYC), summing to 1.7 min.", "BoltzTraP2, band interpolation and Boltzmann transport, 4 runs (9 atoms): from 19 s (9 bands, 35 irreducible k-points) to 20 s (10 bands, 455 irreducible k-points) on 4 vCPUs (Intel Xeon), summing to 78 s.", "Together these used 33 vCPU-minutes."]}}